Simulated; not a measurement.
{"formula": "TeO3", "space_group": "Pna2_1", "property": "refractive index and optical absorption", "method": {"name": "r²SCAN by independent particles, moved to HSE06's gap, without excitons, local fields, phonons or spin–orbit coupling", "program": "dft", "known_error": "In our tests on 54 crystals with direct gaps over 1.2 eV, it missed the refractive index measured below the gap by 3% on average, while Abbe numbers were about a quarter too high, and absorption near the edge was often only half the measured."}, "notes": ["If p, d or f levels of Te form a band edge, spin–orbit coupling mixes them, which can brighten a weak or forbidden transition, though not one that parity forbids, and can shrink the spread between polarisations.", "The onsets share the error of HSE06's gap. In our tests on 150 semiconductors to which it gave 1 to 4 eV, HSE06 missed the measured gap by 0.3 eV on average, and was up to about 1 eV too narrow in ionic ones.", "The remaining notes are on the crystal's structure and ground state.", "The gap in r²SCAN is typically 20 to 30% too narrow, by our tests."], "structure": {"cell": {"a": 9.569, "b": 7.975, "c": 5.051}, "sites": [["Te", "4a", 0.0898, 0.12, 0], ["Te", "4a", 0.1257, 0.5285, 0.2889], ["O", "4a", -0.0014, 0.0701, 0.3284], ["O", "4a", 0.0287, 0.5754, 0.9636], ["O", "4a", 0.065, 0.7506, 0.391], ["O", "4a", 0.1799, 0.3132, 0.1577], ["O", "4a", 0.2064, 0.1415, 0.6767], ["O", "4a", 0.2447, 0.4949, 0.5996]], "relaxed_in": "r²SCAN", "starting_structure": "a calculated one from the Materials Project"}, "values": {"refractive_index_at_long_wavelengths": 2.02, "electronic_permittivity": 4.08, "refractive_index_at_589_nm": 2.09, "refractive_index_at_589_nm_by_polarisation": {"along a": 2.12, "along b": 2.08, "along c": 2.06}, "birefringence_at_long_wavelengths": 0.061, "birefringence_at_589_nm": 0.061, "abbe_number": 19, "onset_of_direct_absorption_at_1_per_μm_eV": 3.07, "onset_above_band_gap_eV": 0.38, "onset_of_direct_absorption_at_10_per_μm_eV": 3.89, "direct_absorption_at_589_nm_per_μm": 0, "efficiency_of_an_ideal_solar_cell_0.5_μm_thick_by_direct_absorption_percent": 3.9}, "ground_state": {"method": "r²SCAN", "program": "dft", "energy_above_hull_meV_per_atom": 61, "magnetic_order": "none"}, "notes_on_the_results": {"notes": ["Every transition is moved up by 1.05 eV, which makes the least direct gap 2.79 eV, as in HSE06. The band gap in HSE06 is 2.69 eV, and without phonons nothing is absorbed between the two.", "The transition across r²SCAN's least direct gap, at Γ, is weak: its Kane energy 2|p|²/m is 0.10 eV, as a mean over polarisations (0.29 along a, 0.00 along b and 0.00 along c). The first transition at that point whose mean Kane energy is 1 eV or more lies 0.73 eV higher.", "Some polarisation reaches 1 per μm at 2.98 eV, and at 3.24 eV all of them do, a spread of 0.27 eV. By axis, it is first reached at 3.19 eV along a, 3.24 eV along b and 2.98 eV along c.", "Up to 10 eV, the mean ε₂, smoothed by 0.1 eV, has a peak of 2.3 at 6.5 eV.", "Sunlight (AM1.5G) offers 4.1 mA/cm² above the band gap of 2.69 eV, of which a film 500 nm thick on a mirror, with no reflection at its front, absorbs 1.8 by direct transitions. With only the radiative loss of a perfect absorber with that gap, a film's efficiency would be 3.9%.", "The remaining notes are on the crystal's structure and ground state.", "The crystal lies 61 meV per atom above another structure of this formula, a measured one (COD 7035629) in space group R-3c."]}, "run_times": {"this_property": ["HSE06 single point with band energies (32 atoms, 45 k-points, bands at 8 k-points): 75 s on 16 vCPUs (AMD EPYC).", "r²SCAN single point with independent-particle optics (32 atoms, 54 k-points, 223 bands, k·p interpolation between the k-points): 2.2 min on 4 vCPUs (AMD EPYC).", "r²SCAN single point with independent-particle optics (32 atoms, 54 k-points, 1 k-point for the optics, 44 empty bands): 69 s on 4 vCPUs (AMD EPYC).", "Together these used 34 vCPU-minutes."]}}